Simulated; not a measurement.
{"formula": "AgGeO3", "space_group": "Pmma", "property": "one free layer's structure and bands, and the energy to peel it off the crystal", "method": {"name": "r²SCAN+rVV10, with HSE06 for the gap that is marked so", "program": "dft", "known_error": "Layers with moments or a Hubbard U are all but untested against measurement, and in our tests of r²SCAN+rVV10 on others its exfoliation energies lay within the wide scatter of measurements for three crystals and 35% under the one measurement for a fourth, the gaps of 11 monolayers were on average a fifth narrower than tunnelling spectra give on a substrate (which itself narrows them), and the ionisation energies of three dichalcogenides were within 0.15 eV of the usual values on a substrate, so that with the narrow gaps their affinities came out 0.4 to 0.6 eV too large, while wide-gap BN's ionisation energy was 1.5 eV too small. Those tests were all without HSE06."}, "notes": ["Energies are for each Å² that the layer has in the crystal.", "The gap is called direct or indirect in the zone of the layer's magnetic cell.", "The layer's values leave out spin–orbit coupling.", "The free layer keeps the order of spins that it has within the crystal, and no other was tried.", "The shortest contact between the crystal's layers is O–O.", "The layer was relaxed with about 14 Å of vacuum between its images, keeping its symmetry, and wasn't tested for distortions or unstable vibrations.", "The space group and the ground state are the bulk crystal's, as are the sizes of the errors in the later notes, though their warnings about the method hold for the layer too.", "The remaining notes are on the crystal's structure and ground state.", "Without a U, the gap in r²SCAN+rVV10 of a compound with moments on an open d shell can be several times too narrow.", "r²SCAN+rVV10 can choose the wrong magnetic order, or give one to a crystal that really has none."], "caution": "Some of these results are doubtful; see the notes after them.", "structure": {"free_layer": {"layer_group_in_its_standard_setting": "pmma", "cell": {"a": 6.156, "b": 11.467, "gamma": 90.0}, "columns": ["element", "x", "y", "height_Å", "moment_within_its_sphere_μB"], "atoms": [["Ag", 0.0, 0.0, 0.0, -0.43], ["Ag", 0.0, 0.5, 0.0, 0.43], ["Ag", 0.5, 0.0, 0.0, 0.43], ["Ag", 0.5, 0.5, 0.0, -0.43], ["Ge", 0.25, 0.75, -1.107, 0.0], ["Ge", 0.75, 0.75, -1.107, 0.0], ["Ge", 0.25, 0.25, 1.107, 0.0], ["Ge", 0.75, 0.25, 1.107, 0.0], ["O", 0.0, 0.75, -2.019, 0.0], ["O", 0.5, 0.75, -2.019, 0.0], ["O", 0.25, 0.6239, -0.119, 0.0], ["O", 0.25, 0.8761, -0.119, 0.0], ["O", 0.75, 0.6239, -0.119, 0.0], ["O", 0.75, 0.8761, -0.119, 0.0], ["O", 0.25, 0.1239, 0.119, 0.0], ["O", 0.25, 0.3761, 0.119, 0.0], ["O", 0.75, 0.1239, 0.119, 0.0], ["O", 0.75, 0.3761, 0.119, 0.0], ["O", 0.0, 0.25, 2.019, 0.0], ["O", 0.5, 0.25, 2.019, 0.0]], "relaxed_in": "r²SCAN+rVV10"}, "bulk_crystal": {"cell": {"a": 10.714, "b": 3.172, "c": 3.759}, "sites": [["Ag", "2a", 0, 0, 0], ["Ge", "2f", 0.25, 0.5, 0.4265], ["O", "2e", 0.25, 0, 0.6547], ["O", "4j", 0.1094, 0.5, 0.19]], "relaxed_in": "r²SCAN+rVV10", "starting_structure": "a calculated one from the Alexandria database"}}, "values": {"exfoliation_energy_meV_per_Å2": null, "layer_band_gap_eV": null, "layer_spacing_in_the_crystal_Å": 3.76, "shortest_contact_between_layers_Å": 2.97}, "ground_state": {"method": "r²SCAN+rVV10", "program": "dft", "energy_above_hull_meV_per_atom": 145, "magnetic_order": "antiferromagnetic"}, "notes_on_the_results": {"notes": ["The state of the free layer is in doubt, since its cell was still changing at our limit on its steps. So the relaxed layer's figures are unreliable, and none is given as a value. Its structure is given as its runs left it.", "The layer changes its shape when it's freed, with atoms moving by up to 0.6 Å.", "Where the edges lie is less sure than the gap, since other valleys may come close.", "In HSE06, by the DFT code, at the same positions and without spin–orbit coupling, the layer's gap is 1.88 eV. The crystal's gap in HSE06 is 2.16 eV.", "The cell given is the layer's magnetic one, with 2 times the area of its chemical cell.", "The remaining notes are on the crystal's structure and ground state.", "The crystal's relaxation moved far from the starting structure.", "Started from a learned potential's guess instead, DFT relaxes the crystal into another form, with space group Pmma and 12.67 Å³ per atom, which is 10 meV per atom lower.", "Another structure of this formula, one from the Materials Project in space group Pmma too but with its atoms arranged differently, lies 40 meV per atom below the crystal."]}, "run_times": {"this_property": ["r²SCAN+rVV10 single point, 12 runs (20 atoms, spin-polarised): from 12 s to 18 s (both of those: 150 k-points) on 16 vCPUs (AMD EPYC), summing to 3.0 min.", "r²SCAN+rVV10 relaxation in a fixed cell, 11 runs (20 atoms, 15 k-points, spin-polarised, cell with vacuum): from 19 s (4 steps) to 32 s (6 steps) on 16 vCPUs (AMD EPYC), summing to 4.5 min.", "r²SCAN+rVV10 single point with band energies, 4 runs (20 atoms, 15 k-points, spin-polarised, cell with vacuum): from 34 s (bands at 16 k-points) to 1.9 min (bands at 87 k-points) on 16 vCPUs (AMD EPYC), summing to 4.4 min.", "HSE06 single point with band energies (20 atoms, 4 k-points, bands at 3 k-points, spin-polarised, cell with vacuum): 50 s on 32 vCPUs (AMD EPYC).", "HSE06 single point with band energies (20 atoms, 30 k-points, bands at 7 k-points, spin-polarised): 39 s on 16 vCPUs (AMD EPYC).", "Together these used 3.8 vCPU-hours."]}}